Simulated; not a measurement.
{"formula": "LiUO2(BO3)", "space_group": "P2_1/c", "property": "effective masses", "method": {"name": "r²SCAN without spin–orbit coupling or phonons, as the bare bands' conductivity masses, averaged over each edge's carriers at 300 K", "program": "The DFT code and BoltzTraP2 26.3.1"}, "notes": ["A carrier's mass is the harmonic mean over directions.", "The distance to the next band is the least at one k-point, among the states within 0.1 eV of the edge.", "Values are capped at 50 mₑ. A heavier mass is only rough, and the interpolation's noise can make it far too light.", "In reality an actinide's 5f bands are much changed by spin–orbit coupling and by correlation, which are left out, so the figures for any edge that is made of them are only a rough guide.", "Coordinates of k are in the reciprocal axes of the conventional cell.", "The remaining notes are on the crystal's structure and ground state.", "Where empty 5f levels set the gap, that in r²SCAN can be far narrower than a hybrid functional's, and we haven't tested it against measurement.", "With spin–orbit coupling a gap in r²SCAN is usually too narrow, so it needn't be nearer the real one than the gap without."], "caution": "Some of these results are doubtful; see the notes after them.", "structure": {"cell": {"a": 5.778, "b": 10.586, "c": 6.848, "beta": 105.25}, "sites": [["Li", "4e", 0.0514, 0.2289, 0.125], ["U", "4e", 0.3997, 0.5655, 0.7285], ["B", "4e", 0.2794, 0.6476, 0.2001], ["O", "4e", 0.147, 0.7435, 0.67], ["O", "4e", 0.1617, 0.05, 0.1791], ["O", "4e", 0.3472, 0.5856, 0.0477], ["O", "4e", 0.3517, 0.1759, 0.7143], ["O", "4e", 0.3588, 0.5903, 0.3863]], "relaxed_in": "r²SCAN", "starting_structure": "a measured one from the Crystallography Open Database"}, "values": {"electron_mass_mₑ": 24, "electron_masses_by_direction_mₑ": {"along c": 10, "along b": 40, "normal to the bc plane": "over 50"}, "electron_density_of_states_mass_mₑ": 22, "effective_density_of_conduction_states_at_300_K_per_cm3": 2.6e+21, "conduction_bottom_at": "zone-boundary point k = (0.5, 0, 0)", "distance_to_the_next_conduction_band_eV": 0.0, "hole_mass_mₑ": 1.3, "hole_masses_by_direction_mₑ": {"along c": 0.47, "along b": 4.2, "normal to the bc plane": "over 50"}, "hole_density_of_states_mass_mₑ": 3.9, "effective_density_of_valence_states_at_300_K_per_cm3": 2e+20, "valence_top_at": "Γ", "distance_to_the_next_valence_band_eV": 0.0}, "ground_state": {"method": "r²SCAN", "program": "dft", "energy_above_hull_meV_per_atom": 0, "magnetic_order": "none"}, "notes_on_the_results": {"notes": ["Electrons, whose edge lies at the zone-boundary point k = (0.5, 0, 0): 10.1 mₑ along c, 39.8 along b and 670 normal to the bc plane, with a harmonic mean of 23.8. Their density-of-states mass, with all bands and valleys, is 21.8 mₑ. At the edge's own wavevector, the next band lies 0.04 eV higher. Among the states within 0.1 eV of the edge, that vertical distance falls to zero.", "Holes, whose edge lies at Γ: 0.47 mₑ along c, 4.21 along b and 110 normal to the bc plane, with a harmonic mean of 1.25. Their density-of-states mass, with all bands and valleys, is 3.94 mₑ. At the edge's own wavevector, the next band lies 0.15 eV lower. Among the states within 0.1 eV of the edge, that vertical distance falls to zero.", "HSE06 puts the conduction bottom at Γ, so the electrons' masses may differ from these."], "on_the_method": {"known_error": "We have no test on bands as narrow as its electrons', whose masses depend strongly on the functional, and whose real carriers often hop as small polarons."}}, "run_times": {"this_property": ["r²SCAN single point with band energies, 6 runs (32 atoms, 24 k-points): from 19 s (bands at 47 k-points) to 66 s (bands at 320 k-points) on 16 vCPUs (AMD EPYC), summing to 5.1 min.", "BoltzTraP2, band interpolation and Boltzmann transport (32 atoms, 16 bands, 801 irreducible k-points): 28 s on 4 vCPUs (AMD EPYC).", "Together these used 84 vCPU-minutes."]}}